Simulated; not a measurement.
{"formula": "Cu2HgGeTeSe3", "space_group": "Cm", "property": "lattice thermal conductivity", "of": {"temperature_K": 600}, "method": {"name": "the phonons' Boltzmann equation with three-phonon, four-phonon and isotope scattering but none by electrons, and wave-like tunnelling between branches, on forces from r²SCAN+rVV10", "program": "The DFT code, phono3py 4.13 and FourPhonon 1.3, with our own scripts for the force constants", "known_error": "In our tests near 300 K, some in PBEsol, crystals that were too anharmonic for this method or had imaginary modes came out at 0.3 to 4 times the measured value."}, "notes": ["Te and Se are ordered here on sites with like surroundings, over which a real sample may mix them at random. The conductivity is the ordered model's. Scattering by disorder is left out, so the disordered alloy's may be several times lower, above all where it mixes unlike masses.", "An element's sites are numbered in the order in which the structure lists them.", "The supercells' electrons are smeared by 0.2 eV, which weakens any anomaly that comes from the Fermi surface.", "Wavevectors q are in the reciprocal axes of the conventional cell.", "The values leave out spin–orbit coupling.", "The remaining notes are on the crystal's structure and ground state.", "r²SCAN+rVV10 puts Cu's and Ag's filled d levels too high, so such a compound's gap is typically 0.6 to 1.1 eV too narrow, and can close."], "caution": "Some of these results are doubtful; see the notes after them.", "values": {"conductivity_W_per_m_K": null}, "structure": {"cell": {"a": 8.31, "b": 8.282, "c": 6.941, "beta": 126.05}, "sites": [["Cu", "4b", 0, 0.236, 0], ["Hg", "2a", 0.49, 0, 0.483], ["Ge", "2a", 0.9752, 0, 0.4796], ["Te", "2a", 0.3611, 0, 0.7716], ["Se", "2a", 0.8885, 0, 0.7549], ["Se", "4b", 0.3536, 0.2706, 0.2137]], "relaxed_in": "r²SCAN+rVV10", "starting_structure": "a calculated one from the Open Quantum Materials Database"}, "ground_state": {"method": "r²SCAN+rVV10", "program": "dft", "energy_above_hull_meV_per_atom": 25, "magnetic_order": "none"}, "notes_on_the_results": {"notes": ["The conductivity isn't settled, since in displacements as large as thermal motion's at 600 K the cubic forces are 32.7% of the harmonic ones, and we trust force constants of the lattice at rest only up to 30%. The fitted force constants give no imaginary phonon.", "Its phonons' widths are on average 9.2% of their frequencies, where we trust this perturbation theory only up to 8%. Without four-phonon scattering, whose calculated rates are unsure once they are so high, the mean width would be 5.7%. The solution itself came to 0.75 W/(m K), as a mean over directions. That and the figures below may be far off, and count as no values. In our tests, crystals that were too anharmonic mostly came out at 0.4 to 0.9 times their measured conductivities, but CuI at 4 times. The force constants were fitted to the forces in 178 randomly displaced supercells, without the long-range forces of Born charges, which need a gap.", "By direction, the solution came to 0.78 W/(m K) along a, 0.82 along b and 0.69 along c, and its principal values are 0.64, 0.78 and 0.82. The lowest lies 1° from the normal to a and b.", "In r²SCAN+rVV10 the crystal has no gap, or one of under 0.1 eV. Heat that electrons carry, which is most of a good metal's, is left out, and so is their scattering of phonons. In our test, InAs, InSb and black phosphorus, whose calculated gaps are under 0.1 eV, came within 13% of their measured conductivities. Cu, TiC and θ-TaN came within 15% of the lattice's part in published calculations that have that scattering, but W was 4 times as high. Al was about 2 to 3.5 times as high as published even without it. TiN, HfN, TaC and NbC, which were checked for their high values, were 4 to 9 times as high as published lattice parts.", "The heat capacity is 1.70 MJ/(m³ K). In displacements as large as classical thermal motion's, the cubic forces are 33% of the harmonic ones. The strongest bonds set that figure, which says little of a loosely held atom. Over all the modes, most of which carry little heat, the phonons' widths are on average 9.2% of their frequencies, and would be 5.7% without four-phonon scattering. Four-phonon collisions make 36% of the scattering of those that carry the heat.", "Half of the heat is carried by phonons below 22 cm⁻¹, and nine tenths below 93, in a spectrum that reaches 264 and whose widest gap runs from 202 to 233. Half is carried by free paths of over 18 nm, in modes that hold 0.40% of the heat capacity. Half is carried by phonons that are faster than 1.7 km/s, and half by those that live longer than 9.6 ps. These medians follow whichever modes still carry the heat, so more scattering can raise them.", "By frequency, in steps of 20 cm⁻¹ from zero, the shares of the heat are 44, 21, 13, 7, 8 and 4%, with 2% above 120. By branch, counted from the lowest at each wavevector, the first 6 carry 30, 24, 10, 6, 5 and 3%, and the other 18 together 22%.", "These are the 8 modes with the largest shares of the heat on this mesh of 1,458 wavevectors, each with its number of equivalent wavevectors, its frequency, speed and lifetime, and their joint share: branch 1 at q = (1/9, 1/9, 0), ×4, 12 cm⁻¹, 2.1 km/s, 54 ps, 3.6%; branch 2 at q = (1/9, 0, 0), ×2, 9 cm⁻¹, 1.8 km/s, 110 ps, 3.2%; branch 1 at q = (0, 1/9, 0), ×2, 6 cm⁻¹, 1.4 km/s, 210 ps, 3.0%; branch 2 at q = (0, 1/9, 0), ×2, 10 cm⁻¹, 2.1 km/s, 78 ps, 2.6%; branch 3 at q = (0, 0, 1/9), ×2, 22 cm⁻¹, 3.1 km/s, 28 ps, 2.5%; branch 1 at q = (1/9, 1/9, −1/9), ×4, 11 cm⁻¹, 2.0 km/s, 40 ps, 2.5%; branch 2 at q = (1/9, 1/9, 0), ×4, 15 cm⁻¹, 2.0 km/s, 38 ps, 2.2%; branch 3 at q = (0, 1/9, 0), ×2, 17 cm⁻¹, 3.7 km/s, 22 ps, 2.2%. The modes nearest Γ also stand for the longer waves that the mesh misses, so their shares, and those of the lowest frequencies, depend on the mesh. The four-phonon rates are sampled at random, so the lifetime and share of a mode that is scattered mostly that way can be far off.", "It would be 54% higher without four-phonon scattering, the same with one isotope of each element, and 1% lower by relaxation times, which treat every collision as resisting the flow. Tunnelling between modes gives 19% of it, or 0.14 W/(m K), which is left out of the shares of the heat above. Our own correction for the longest sound waves, which phono3py's mesh samples poorly, gives 12% of the conductivity. In grains of 100 nm, whose walls scatter every phonon, it is 0.59 W/(m K), or 79% as much. That includes 0.14 W/(m K) of tunnelling, which was calculated again with the walls' scattering added to the modes' widths. Of the heat in those grains, tunnelling aside, half is carried below 34 cm⁻¹ and nine tenths below 99, and the lowest three branches carry 52%. With tunnelling, the conductivity within such a grain is 0.63 W/(m K) along a, 0.63 along b and 0.55 along c. Tunnelling isn't calculated again for the mean values without four-phonon scattering and with one isotope of each element, but is held at 0.14 W/(m K).", "By the fitted force constants, the lowest optical mode at Γ is 32 cm⁻¹, moving the atoms mostly along b, with 50% of its kinetic energy on Hg, 20% on Cu, 16% on Se and 14% on Te; and the lowest mode of the waves that double the cell, at q = (0, 0, 1/2), is 27 cm⁻¹, moving the atoms mostly along b, with 72% of its kinetic energy on Hg and 15% on Se (14% on Se2). Under 40 cm⁻¹ the fit can be off by tens of cm⁻¹, and can hide a weak instability. A mode can be low because its atoms are heavy, so these shares needn't show which atom is held most loosely.", "At 600 K its phonons are strongly damped. Heat then also shifts their frequencies, which is left out, and can change the value by a third or more.", "A separate calculation of its harmonic spectrum, by frozen waves, found no imaginary mode at its own wavevectors."]}, "run_times": {"this_property": ["Drawing of randomly displaced supercells: 2 s on 4 vCPUs (AMD EPYC).", "r²SCAN+rVV10 single point, 182 runs: from 17 s (24 atoms, 36 k-points) to 79 s (40 atoms, 60 k-points) on 16 vCPUs, summing to 87 min.", "phono3py and FourPhonon, phonon Boltzmann transport with three-phonon scattering and randomly sampled four-phonon processes, after a fit of force constants to given forces (8 atoms, 1,458 three-phonon q-points): 5.8 min on 16 vCPUs (AMD EPYC).", "Together these used 25 vCPU-hours."]}}